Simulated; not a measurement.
{"film": "amorphous InGaZnO₄ of low density (5.24 g/cm³)", "defect": "none", "method": "Plane-wave PAW DFT in VASP 6.6.1, with the potentials In_d, Ga_d_GW, Zn, O and H, at 450 eV, in a periodic amorphous cell of about 72 metal atoms, made self-consistent at the one k-point (¼, ¼, ¼). Each run begins with a rough one in PBEsol, which in a charged cell gives a BRMIX warning, as it starts from neutral atoms. Every run is a single point at a structure that r²SCAN relaxed in our DFT code, in a cell that a learned potential had quenched. The O K edge is the absorption of X-rays by one O's 1s electron, in the dipole approximation, as the mean of three polarisations. The cell is made self-consistent, without spin, with a whole 1s electron or half of one taken from that O and from the cell, in the meta-GGA r²SCAN or LAK. With that density held, the empty levels are found at four special k-points. A line's energy is its level, plus the cost in total energy of the whole hole in the same functional, plus one constant for each method, which puts crystalline ZnO's highest peak at 537.6 eV, the median of seven published spectra, which span 1.1 eV. Lines are Gaussians, 1 eV wide at half height, and there are no vibrations or excitations of a second electron. Everything is for 528 to 548 eV. The edge is where the cross-section first reaches 0.25 Mb, the mean energy is weighted by it, and a peak is a maximum that stands out by 3% of the highest. An initial-state shift is the depth of r²SCAN's 1s level with no hole, less the mean in the perfect cell. The O were drawn at random. In, Ga and Zn count as bonded to O within 2.65, 2.35 and 2.5 Å, and to H within 2.45, 2.2 and 2.25, and H to O within 1.3.", "film's_making": "The film is modelled by 8 cubic, periodic and stoichiometric cells of 168 atoms, with no surface and no hydrogen of their own. A learned potential cooled each from a melt, at 10 K/ps from 1,900 to 700 K, in a swollen box that it then released, which left it less dense, with wider voids. r²SCAN relaxed the cells to zero pressure, though a cube keeps a shear stress of about 1 GPa, and aged them: it put a vacancy (neutral, and +2) or a proton at each O, or a hydride beside each metal atom, relaxed, undid that and relaxed again, and kept any form that was over 0.04 eV lower with no O–O or metal–metal bond. A wider search can still find lower ones. A sputtered or ALD film isn't made so, and its structure may differ.", "known_errors": "At three sites in r²SCAN with a whole hole, a 3×3×3 mesh in place of the four k-points changed the cross-section by 1% on average, and moved the edge and peaks by at most 0.1 eV, though a faint peak can come or go. No larger cell was tried, and no second code has repeated a spectrum.", "lab_check": "Six measured peaks of crystalline β-Ga₂O₃, In₂O₃ and Mg(OH)₂ were compared with our nearest ones. On the scale that we had fixed beforehand, from the highest peaks of ZnO and MgO, r²SCAN's with a whole hole were 1.0 eV off on average, or 30% of the peaks' spacing, which misses our bar of 15%. That matched different peaks of MgO, so after seeing the spectra we set the scale here on ZnO alone. On it the miss is 0.5 eV (15%) with a whole hole in either functional, which is no fresh test. Half a hole does as well on the oxides, but gives no separate first peak in the hydroxide. The heights weren't checked, and we found no measured spectrum of a film like these or of a defect.", "series": "O K edges: perfect cells of amorphous InGaZnO₄ of low density (5.24 g/cm³)", "cell": {"name": "cell 5", "atoms": "In24 Ga24 Zn24 O96", "side_Å": 13.19, "film's_density_g/cm³": 5.24}, "atoms": [{"O": "atom 80", "neighbours_(and_how_many_O_each_metal_has)": "Ga at 1.86 Å (4 O), Zn at 1.94 Å (4 O), In at 2.21 Å (6 O)", "initial-state_shift_in_r²SCAN_eV": -0.09, "cross-section_in_Mb_at_every_0.5_eV_from_528_eV": {"r²SCAN, whole hole": "0.00 0.00 0.00 0.00 0.00 0.01 0.05 0.16 0.42 0.78 1.01 1.00 0.87 0.78 0.74 0.79 0.85 0.75 0.60 0.59 0.61 0.56 0.48 0.45 0.48 0.48 0.45 0.47 0.49 0.50 0.49 0.48 0.46 0.39 0.32 0.28 0.28 0.31 0.35 0.42 0.45"}, "peaks_in_eV_(and_Mb)": {"r²SCAN, whole hole": "533.2 (1.03), 536.0 (0.85), 540.2 (0.49), 542.6 (0.50)", "r²SCAN, half a hole": "533.6 (1.02), 535.8 (1.01), 537.7 (0.84), 539.9 (0.60), 543.2 (0.62)", "LAK, whole hole": "533.0 (1.04), 535.9 (0.78), 540.1 (0.48), 542.6 (0.49)"}, "edge_eV": {"r²SCAN, whole hole": 531.72, "r²SCAN, half a hole": 531.68, "LAK, whole hole": 531.62}, "mean_energy_eV": {"r²SCAN, whole hole": 538.44, "r²SCAN, half a hole": 538.69, "LAK, whole hole": 538.37}}, {"O": "atom 120", "neighbours_(and_how_many_O_each_metal_has)": "Ga at 1.86 Å (4 O), Zn at 1.99 Å (5 O), Zn at 2.06 Å (5 O), In at 2.34 Å (6 O)", "initial-state_shift_in_r²SCAN_eV": 0.05, "cross-section_in_Mb_at_every_0.5_eV_from_528_eV": {"r²SCAN, whole hole": "0.00 0.00 0.00 0.00 0.00 0.00 0.02 0.07 0.19 0.35 0.60 0.88 0.99 1.09 1.05 0.83 0.68 0.61 0.59 0.70 0.84 0.89 0.86 0.79 0.73 0.62 0.53 0.53 0.54 0.50 0.47 0.41 0.35 0.32 0.30 0.28 0.27 0.27 0.27 0.28 0.29"}, "peaks_in_eV_(and_Mb)": {"r²SCAN, whole hole": "534.6 (1.10), 538.5 (0.89)", "r²SCAN, half a hole": "534.7 (1.17), 539.2 (1.11)", "LAK, whole hole": "534.6 (1.07), 538.7 (0.84)"}, "edge_eV": {"r²SCAN, whole hole": 532.2, "r²SCAN, half a hole": 532.19, "LAK, whole hole": 532.16}, "mean_energy_eV": {"r²SCAN, whole hole": 538.56, "r²SCAN, half a hole": 538.93, "LAK, whole hole": 538.54}}, {"O": "atom 119", "neighbours_(and_how_many_O_each_metal_has)": "Zn at 1.92 Å (4 O), Zn at 1.97 Å (4 O), Zn at 2.13 Å (4 O), In at 2.17 Å (6 O)", "initial-state_shift_in_r²SCAN_eV": -0.3, "cross-section_in_Mb_at_every_0.5_eV_from_528_eV": {"r²SCAN, whole hole": "0.00 0.00 0.00 0.00 0.00 0.02 0.05 0.11 0.23 0.44 0.70 0.88 1.06 1.18 1.15 0.99 0.87 0.89 0.83 0.70 0.59 0.48 0.39 0.38 0.44 0.50 0.48 0.39 0.34 0.33 0.34 0.35 0.35 0.35 0.36 0.38 0.39 0.39 0.42 0.49 0.49"}, "peaks_in_eV_(and_Mb)": {"r²SCAN, whole hole": "534.6 (1.19), 540.6 (0.50)", "r²SCAN, half a hole": "534.9 (1.16), 536.5 (1.24), 540.4 (0.65)", "LAK, whole hole": "534.5 (1.14), 540.6 (0.47)"}, "edge_eV": {"r²SCAN, whole hole": 532.08, "r²SCAN, half a hole": 531.97, "LAK, whole hole": 531.96}, "mean_energy_eV": {"r²SCAN, whole hole": 538.49, "r²SCAN, half a hole": 538.67, "LAK, whole hole": 538.42}}, {"O": "atom 146", "neighbours_(and_how_many_O_each_metal_has)": "Ga at 1.86 Å (4 O), In at 2.19 Å (5 O), In at 2.33 Å (5 O), In at 2.36 Å (5 O)", "initial-state_shift_in_r²SCAN_eV": 0.01, "cross-section_in_Mb_at_every_0.5_eV_from_528_eV": {"r²SCAN, whole hole": "0.00 0.00 0.00 0.00 0.00 0.02 0.06 0.18 0.43 0.69 0.87 0.89 0.75 0.61 0.59 0.66 0.73 0.74 0.86 0.87 0.76 0.75 0.85 0.86 0.74 0.64 0.51 0.42 0.38 0.37 0.36 0.34 0.33 0.30 0.27 0.27 0.29 0.32 0.35 0.37 0.36"}, "peaks_in_eV_(and_Mb)": {"r²SCAN, whole hole": "533.3 (0.91), 537.3 (0.89), 539.3 (0.88)", "r²SCAN, half a hole": "533.3 (0.88), 539.2 (1.12)", "LAK, whole hole": "533.3 (0.86), 537.2 (0.86), 539.2 (0.84)"}, "edge_eV": {"r²SCAN, whole hole": 531.66, "r²SCAN, half a hole": 531.45, "LAK, whole hole": 531.62}, "mean_energy_eV": {"r²SCAN, whole hole": 538.44, "r²SCAN, half a hole": 538.69, "LAK, whole hole": 538.45}}, {"O": "atom 94", "neighbours_(and_how_many_O_each_metal_has)": "Zn at 1.92 Å (4 O), Zn at 2.00 Å (4 O), In at 2.21 Å (5 O), In at 2.23 Å (6 O)", "initial-state_shift_in_r²SCAN_eV": -0.37, "cross-section_in_Mb_at_every_0.5_eV_from_528_eV": {"r²SCAN, whole hole": "0.00 0.00 0.00 0.00 0.00 0.01 0.05 0.11 0.19 0.34 0.61 0.96 1.14 1.06 0.97 0.95 0.87 0.67 0.59 0.64 0.70 0.74 0.74 0.66 0.61 0.61 0.58 0.48 0.39 0.35 0.30 0.28 0.29 0.29 0.30 0.33 0.35 0.38 0.40 0.40 0.39"}, "peaks_in_eV_(and_Mb)": {"r²SCAN, whole hole": "534.0 (1.14), 538.7 (0.75)", "r²SCAN, half a hole": "535.5 (1.07), 538.6 (0.94)", "LAK, whole hole": "533.9 (1.15), 538.7 (0.70)"}, "edge_eV": {"r²SCAN, whole hole": 532.23, "r²SCAN, half a hole": 532.2, "LAK, whole hole": 532.17}, "mean_energy_eV": {"r²SCAN, whole hole": 538.52, "r²SCAN, half a hole": 538.78, "LAK, whole hole": 538.48}}, {"O": "atom 148", "neighbours_(and_how_many_O_each_metal_has)": "Ga at 1.81 Å (4 O), Zn at 1.93 Å (4 O), In at 2.04 Å (5 O)", "initial-state_shift_in_r²SCAN_eV": -0.74, "cross-section_in_Mb_at_every_0.5_eV_from_528_eV": {"r²SCAN, whole hole": "0.00 0.00 0.00 0.00 0.01 0.03 0.07 0.13 0.20 0.30 0.46 0.72 0.97 1.00 0.81 0.71 0.76 0.75 0.78 0.85 0.76 0.60 0.57 0.63 0.70 0.74 0.71 0.60 0.51 0.45 0.41 0.38 0.37 0.35 0.33 0.32 0.33 0.34 0.32 0.29 0.29"}, "peaks_in_eV_(and_Mb)": {"r²SCAN, whole hole": "534.3 (1.02), 537.5 (0.85), 540.6 (0.75)", "r²SCAN, half a hole": "534.3 (0.89), 537.3 (1.01), 540.6 (0.93)", "LAK, whole hole": "534.1 (0.98), 535.9 (0.77), 537.5 (0.79), 540.3 (0.71)"}, "edge_eV": {"r²SCAN, whole hole": 532.25, "r²SCAN, half a hole": 532.38, "LAK, whole hole": 532.17}, "mean_energy_eV": {"r²SCAN, whole hole": 538.76, "r²SCAN, half a hole": 539.15, "LAK, whole hole": 538.65}}, {"O": "atom 110", "neighbours_(and_how_many_O_each_metal_has)": "Zn at 1.88 Å (3 O), Zn at 2.00 Å (4 O), Zn at 2.03 Å (4 O), Zn at 2.06 Å (5 O)", "initial-state_shift_in_r²SCAN_eV": 0.3, "cross-section_in_Mb_at_every_0.5_eV_from_528_eV": {"r²SCAN, whole hole": "0.00 0.00 0.00 0.00 0.00 0.01 0.07 0.17 0.35 0.56 0.71 0.83 0.91 0.90 0.80 0.77 0.76 0.70 0.73 0.76 0.73 0.71 0.78 0.80 0.71 0.61 0.54 0.48 0.45 0.41 0.38 0.42 0.46 0.43 0.37 0.33 0.30 0.29 0.29 0.27 0.26"}, "peaks_in_eV_(and_Mb)": {"r²SCAN, whole hole": "534.2 (0.92), 537.4 (0.76), 539.3 (0.81), 544.0 (0.46)", "r²SCAN, half a hole": "534.9 (0.92), 537.4 (0.91), 539.2 (1.02), 543.8 (0.55)", "LAK, whole hole": "534.3 (0.86), 537.3 (0.74), 539.1 (0.78), 543.9 (0.45)"}, "edge_eV": {"r²SCAN, whole hole": 531.76, "r²SCAN, half a hole": 531.61, "LAK, whole hole": 531.54}, "mean_energy_eV": {"r²SCAN, whole hole": 538.5, "r²SCAN, half a hole": 538.79, "LAK, whole hole": 538.43}}, {"O": "atom 106", "neighbours_(and_how_many_O_each_metal_has)": "Ga at 1.81 Å (4 O), Zn at 1.93 Å (4 O), Zn at 1.95 Å (4 O)", "initial-state_shift_in_r²SCAN_eV": -0.76, "cross-section_in_Mb_at_every_0.5_eV_from_528_eV": {"r²SCAN, whole hole": "0.00 0.00 0.00 0.00 0.00 0.02 0.05 0.11 0.20 0.33 0.48 0.72 0.84 0.72 0.69 0.79 0.87 0.94 0.90 0.84 0.86 0.92 0.87 0.71 0.56 0.51 0.52 0.51 0.47 0.46 0.47 0.43 0.37 0.33 0.33 0.33 0.32 0.32 0.35 0.38 0.38"}, "peaks_in_eV_(and_Mb)": {"r²SCAN, whole hole": "533.9 (0.84), 536.6 (0.95), 538.6 (0.92)", "r²SCAN, half a hole": "533.7 (0.65), 536.5 (1.01), 538.7 (1.14)", "LAK, whole hole": "533.8 (0.80), 536.4 (0.91), 538.5 (0.88)"}, "edge_eV": {"r²SCAN, whole hole": 532.2, "r²SCAN, half a hole": 532.19, "LAK, whole hole": 532.2}, "mean_energy_eV": {"r²SCAN, whole hole": 538.85, "r²SCAN, half a hole": 539.24, "LAK, whole hole": 538.82}}], "mean_spectrum_of_those_atoms": {"cross-section_in_Mb_at_every_0.5_eV_from_528_eV": {"r²SCAN, whole hole": "0.00 0.00 0.00 0.00 0.00 0.02 0.05 0.13 0.28 0.47 0.68 0.86 0.94 0.92 0.85 0.81 0.80 0.76 0.73 0.74 0.73 0.71 0.69 0.66 0.62 0.59 0.54 0.49 0.45 0.42 0.40 0.39 0.37 0.35 0.32 0.31 0.32 0.33 0.34 0.36 0.36", "r²SCAN, half a hole": "0.00 0.00 0.00 0.00 0.01 0.04 0.09 0.17 0.29 0.43 0.62 0.78 0.86 0.90 0.90 0.90 0.89 0.87 0.88 0.88 0.86 0.87 0.88 0.85 0.82 0.77 0.69 0.63 0.58 0.54 0.52 0.49 0.45 0.42 0.40 0.38 0.37 0.38 0.40 0.41 0.40", "LAK, whole hole": "0.00 0.00 0.00 0.00 0.01 0.02 0.06 0.15 0.31 0.50 0.70 0.86 0.92 0.88 0.82 0.79 0.76 0.71 0.70 0.71 0.69 0.67 0.66 0.63 0.60 0.56 0.52 0.48 0.45 0.42 0.39 0.38 0.36 0.33 0.31 0.31 0.31 0.32 0.34 0.36 0.35"}, "peaks_in_eV_(and_Mb)": {"r²SCAN, whole hole": "534.1 (0.94)", "r²SCAN, half a hole": "534.6 (0.90)", "LAK, whole hole": "534.0 (0.92)"}, "edge_eV": {"r²SCAN, whole hole": 531.92, "r²SCAN, half a hole": 531.85, "LAK, whole hole": 531.83}, "mean_energy_eV": {"r²SCAN, whole hole": 538.57, "r²SCAN, half a hole": 538.87, "LAK, whole hole": 538.52}}, "run_times": ["r²SCAN ground state, with core levels and field gradients, in VASP (168 atoms): 764 s on 16 vCPUs (Intel Xeon).", "r²SCAN single point with a core hole, and its absorption at that density, in VASP, 8 runs (168 atoms): 1,497 to 3,143 s each on 16 vCPUs (AMD EPYC, Intel Xeon).", "r²SCAN single point with half a core hole, and its absorption at that density, in VASP, 8 runs (168 atoms): 1,923 to 4,568 s each on 16 vCPUs (AMD EPYC, Intel Xeon).", "LAK single point with a core hole, and its absorption at that density, in VASP, 8 runs (168 atoms): 1,579 to 6,677 s each on 16 vCPUs (AMD EPYC, Intel Xeon).", "LAK ground state, with core levels and field gradients, in VASP (168 atoms): 965 s on 16 vCPUs (AMD EPYC)."]}